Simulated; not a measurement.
{"subject": "Diffusion of Sn in place of Si, with one Si vacancy, along the (101) twin boundary of NiSi (MnP type)", "series": ["Vacancies, alone or with a guest, diffusing along the (101) twin boundary of NiSi (MnP type), in which the moving element changes", "Diffusion of Sn in place of Si, with one Si vacancy, along grain boundaries of NiSi (MnP type), in which the boundary changes"], "method": "Plane-wave PAW r²SCAN, at a cutoff of 480 eV, with no spin–orbit coupling, zero-point energy, tunnelling or entropy. The periodic cell has 224 sites and one defect, 10.1 Å from its images. Its size is fixed, as are the atoms at its second boundary, 13.3 Å away. The perfect crystal's cell has 96 sites, and meshes that are about as dense. A learned potential proposed the defect's forms and the hops between them, some of several atoms at once, within about 4.5 Å of the boundary. An optimiser of ours then relaxed on r²SCAN's forces the forms that might be lowest, and the forms and saddles of the lowest routes, aiming at 0.03 eV/Å, on 4 k-points and with a Gaussian smearing of 0.25 eV. Those runs had no spin. It passed by those of the host's hops that the potential, corrected by the case's DFT results, put about 0.3 eV or more under their route's top. Hops in which atoms pass from site to site in a ring round the cell, or that take an antisite about half its width from the rest of the defect, were left out. Each relaxed hop was traced from end to end, in steps that move no atom by more than about 1 Å, so a short one may have no points but its ends and its top. No frequencies were calculated. Each energy is a single point on 21 k-points, with a search for lower electronic states, extrapolated from a smearing of 0.15 eV. There the program solves a few k-points and interpolates to the rest, and the search's trials take a coarser mesh. The other methods are such single points on r²SCAN's deciding structures, on 21 k-points, scaled to their own volume of NiSi: PBEsol (360 eV, lengths × 0.9978) and RPBE (360 eV, lengths × 1.0162). Lengths, charges and moments are r²SCAN's. A route is a chain of hops that carries Sn on without end, at least partly along the named direction, and its migration barrier is its highest point over that defect's lowest form. A guest and its vacancy or extra atom travel together, within about half the cell's width, so routes on which they part are left out. Of the host's atoms only Si was sent from site to site, so forms and routes with antisites weren't sought, though any that turned up count. They could raise or lower the barrier. Each migration barrier counts from the lowest state in its own cell, so where the boundary binds the mover it can have a higher one than the crystal and still carry more.", "known_errors": "In random cases without a gap, a second search, twice as hard and on another potential, changed the easiest direction's value by 0.03 eV on average (2% of the mean value), and by over 0.1 eV in 4 of 32, and the other direction's by 0.02 eV on average (1% of the mean value), and by over 0.1 eV in 3 of 32. In tests, mostly of metals' grain boundaries, a new search in a cell of about twice the area changed the easiest direction's value by 0.15 eV on average (8% of the mean value), and by over 0.1 eV in 7 of 12, and the other direction's by 0.13 eV on average (6% of the mean value), and by over 0.1 eV in 3 of 11. One ordered boundary or interface at 0 K isn't a real one, which is more disordered and has many routes. ", "lab_check": "Too few measurements could be compared to pass or fail our migration barriers in conducting compounds. The mean error of r²SCAN was 1.56 eV for 3 loosely measured activation energies of guests in films of TiN (205% of their size, with all of ours too high). Such measurements disagree widely, and a film may have open gaps between its grains.", "clean_boundary": {"method": "r²SCAN", "crystal": "MnP type", "disorientation_deg": 85.01, "energy_J_m2": 0.573, "excess_volume_A": 0.15, "roomiest_hole_radius_A": 2.06, "roomiest_hole_radius_in_the_bulk_A": 1.93, "repeat_in_coincidence_cells": 2, "found_by": "A search of 978 trials on interatomic potentials, ranked by the learned PET-MAD, varied the grains' slide, the boundary's number of atoms and its repeat, at the crystal's composition. r²SCAN relaxed the lowest candidates, and this is the lowest of those that ended soundly, or the simplest that ties with it."}, "in_the_perfect_crystal": [{"defect": "Sn in place of Si, with one Si vacancy", "searched": {"PET-MAD": {"starts": 53, "forms": 25, "paths": 135}, "r²SCAN": {"forms": 5, "paths": 4, "further_tops_looked_at": 4}}, "forms": [{"form": "A", "Sn": {"neighbours_A": {"Ni": [2.4, 2.46, 2.48, 2.51, 2.52, 2.65], "Si": [2.7]}, "next_atom_beyond_those_A": 3.0, "Voronoi_volume_A3": 15.4, "from_the_nearest_Si_site_A": 0.22, "Bader_charge_e": 0.6}, "emptiest_Si_site_before_it_was_emptied": {"neighbours_A": {"Ni": [2.26, 2.31, 2.31, 2.36, 2.39, 2.39], "Si": [2.65, 2.65]}, "next_atom_beyond_those_A": 3.16, "Voronoi_volume_A3": 12.3}, "nearest_atom_to_that_site_now_A": 2.27, "Sn_to_that_A": 2.43, "over_the_lowest_form_eV": {"r²SCAN": 0.0}}, {"form": "B", "Sn": {"neighbours_A": {"Ni": [2.46, 2.46, 2.47, 2.49, 2.51, 2.55], "Si": [2.77, 2.79]}, "next_atom_beyond_those_A": 3.07, "Voronoi_volume_A3": 14.2, "from_the_nearest_Si_site_A": 0.14, "Bader_charge_e": 0.62}, "emptiest_Si_site_before_it_was_emptied": {"neighbours_A": {"Ni": [2.26, 2.31, 2.31, 2.36, 2.39, 2.39], "Si": [2.65, 2.65]}, "next_atom_beyond_those_A": 3.16, "Voronoi_volume_A3": 12.3}, "nearest_atom_to_that_site_now_A": 2.15, "Sn_to_that_A": 4.54, "over_the_lowest_form_eV": {"r²SCAN": 0.27}}], "main_hops": [{"hop": 1, "between_forms": ["A", "A"], "atoms_that_move_A": [["Sn", 2.22]], "Sn_at_the_top": {"neighbours_A": {"Ni": [2.31, 2.31]}, "next_atom_beyond_those_A": 2.77, "Voronoi_volume_A3": 16.1, "Bader_charge_e": 0.58}, "top_over_its_two_ends_eV": {"r²SCAN": [0.59, 0.59]}, "top_over_the_lowest_form_eV": {"r²SCAN": 0.59}}, {"hop": 2, "between_forms": ["A", "B"], "atoms_that_move_A": [["Si", 3.3]], "Si_at_the_top": {"neighbours_A": {"Ni": [2.15, 2.17, 2.17, 2.31], "Si": [2.32, 2.5]}, "next_atom_beyond_those_A": 2.86, "Voronoi_volume_A3": 12.8, "Bader_charge_e": 0.47}, "top_over_its_two_ends_eV": {"r²SCAN": [1.47, 1.2]}, "top_over_the_lowest_form_eV": {"r²SCAN": 1.47}}], "lowest_route_in_any_direction": {"hops_in_a_repeat": 14, "repeat_A": 3.35, "highest_hop": 2, "migration_barrier_eV": {"r²SCAN": 1.47, "PBEsol": 1.53, "RPBE": 1.35}}}], "at_the_boundary": [{"defect": "Sn in place of Si, with one Si vacancy", "searched": {"PET-MAD": {"starts": 284, "forms": 362, "paths": 901}, "r²SCAN": {"forms": 73, "paths": 55, "further_tops_looked_at": 37}}, "forms": [{"form": "A", "Sn": {"height_A": 0.26, "neighbours_A": {"Ni": [2.44, 2.49, 2.5, 2.5, 2.51]}, "next_atom_beyond_those_A": 2.82, "Voronoi_volume_A3": 15.5, "from_the_nearest_Si_site_A": 0.14, "Bader_charge_e": 0.64}, "emptiest_Si_site_before_it_was_emptied": {"height_A": 3.19, "neighbours_A": {"Ni": [2.31, 2.35, 2.35, 2.39, 2.4, 2.4], "Si": [2.63, 2.63]}, "next_atom_beyond_those_A": 2.9, "Voronoi_volume_A3": 12.6}, "nearest_atom_to_that_site_now_A": 2.35, "Sn_to_that_A": 5.75, "over_the_lowest_form_eV": {"r²SCAN": 0.0}}, {"form": "B", "Sn": {"height_A": 0.12, "neighbours_A": {"Ni": [2.41, 2.45, 2.52, 2.57, 2.62], "Si": [2.74]}, "next_atom_beyond_those_A": 3.02, "Voronoi_volume_A3": 16.6, "from_the_nearest_Si_site_A": 0.79, "Bader_charge_e": 0.55}, "emptiest_Si_site_before_it_was_emptied": {"height_A": 1.82, "neighbours_A": {"Ni": [2.29, 2.31, 2.32, 2.32, 2.44], "Si": [2.66, 2.67, 2.71]}, "next_atom_beyond_those_A": 2.93, "Voronoi_volume_A3": 13.4}, "nearest_atom_to_that_site_now_A": 2.34, "Sn_to_that_A": 2.52, "over_the_lowest_form_eV": {"r²SCAN": 0.01}}, {"form": "C", "Sn": {"height_A": 0.12, "neighbours_A": {"Ni": [2.41, 2.44, 2.52, 2.57, 2.62], "Si": [2.73]}, "next_atom_beyond_those_A": 3.02, "Voronoi_volume_A3": 16.6, "from_the_nearest_Si_site_A": 0.79, "Bader_charge_e": 0.55}, "emptiest_Si_site_before_it_was_emptied": {"height_A": 1.82, "neighbours_A": {"Ni": [2.29, 2.32, 2.32, 2.32, 2.44], "Si": [2.66, 2.67, 2.71]}, "next_atom_beyond_those_A": 2.93, "Voronoi_volume_A3": 13.4}, "nearest_atom_to_that_site_now_A": 2.34, "Sn_to_that_A": 2.52, "over_the_lowest_form_eV": {"r²SCAN": 0.03}}, {"form": "D", "Sn": {"height_A": 0.27, "neighbours_A": {"Ni": [2.45, 2.49, 2.49, 2.5, 2.5]}, "next_atom_beyond_those_A": 2.81, "Voronoi_volume_A3": 15.5, "from_the_nearest_Si_site_A": 0.12, "Bader_charge_e": 0.64}, "emptiest_Si_site_before_it_was_emptied": {"height_A": 2.58, "neighbours_A": {"Ni": [2.26, 2.3, 2.3, 2.34, 2.35, 2.37], "Si": [2.63, 2.64]}, "next_atom_beyond_those_A": 3.12, "Voronoi_volume_A3": 12.1}, "nearest_atom_to_that_site_now_A": 2.25, "Sn_to_that_A": 6.04, "over_the_lowest_form_eV": {"r²SCAN": 0.21}}, {"form": "E", "Sn": {"height_A": 0.42, "neighbours_A": {"Ni": [2.48, 2.59, 2.61, 2.74, 2.76, 2.95], "Si": [2.75, 3.12, 3.13, 3.15]}, "next_atom_beyond_those_A": 3.21, "Voronoi_volume_A3": 17.6, "from_the_nearest_Si_site_A": 0.79, "Bader_charge_e": 0.56}, "emptiest_Si_site_before_it_was_emptied": {"height_A": 2.58, "neighbours_A": {"Ni": [2.26, 2.3, 2.3, 2.34, 2.35, 2.37], "Si": [2.63, 2.64]}, "next_atom_beyond_those_A": 3.12, "Voronoi_volume_A3": 12.1}, "nearest_atom_to_that_site_now_A": 2.32, "Sn_to_that_A": 2.53, "host_atoms_well_off_their_sites": 1, "over_the_lowest_form_eV": {"r²SCAN": 0.24}}, {"form": "F", "Sn": {"height_A": 0.26, "neighbours_A": {"Ni": [2.47, 2.49, 2.49, 2.52, 2.52]}, "next_atom_beyond_those_A": 2.81, "Voronoi_volume_A3": 15.5, "from_the_nearest_Si_site_A": 0.06, "Bader_charge_e": 0.61}, "emptiest_Si_site_before_it_was_emptied": {"height_A": 0.21, "neighbours_A": {"Ni": [2.29, 2.31, 2.31, 2.36, 2.37], "Si": [2.67, 2.67]}, "next_atom_beyond_those_A": 3.08, "Voronoi_volume_A3": 13.5}, "nearest_atom_to_that_site_now_A": 2.31, "Sn_to_that_A": 3.82, "over_the_lowest_form_eV": {"r²SCAN": 0.29}}, {"form": "G", "Sn": {"height_A": 0.31, "neighbours_A": {"Ni": [2.4, 2.42, 2.49, 2.58, 2.59, 2.66, 2.76], "Si": [2.91, 2.94, 2.95]}, "next_atom_beyond_those_A": 3.19, "Voronoi_volume_A3": 14.6, "from_the_nearest_Si_site_A": 0.2, "Bader_charge_e": 0.59}, "emptiest_Si_site_before_it_was_emptied": {"height_A": 0.21, "neighbours_A": {"Ni": [2.29, 2.31, 2.31, 2.36, 2.37], "Si": [2.67, 2.67]}, "next_atom_beyond_those_A": 3.08, "Voronoi_volume_A3": 13.5}, "nearest_atom_to_that_site_now_A": 2.18, "Sn_to_that_A": 3.31, "over_the_lowest_form_eV": {"r²SCAN": 0.68}}, {"form": "H", "Sn": {"height_A": 0.31, "neighbours_A": {"Ni": [2.4, 2.43, 2.49, 2.58, 2.59, 2.66, 2.76], "Si": [2.9, 2.94, 2.94]}, "next_atom_beyond_those_A": 3.18, "Voronoi_volume_A3": 14.6, "from_the_nearest_Si_site_A": 0.49, "Bader_charge_e": 0.59}, "emptiest_Si_site_before_it_was_emptied": {"height_A": 0.3, "neighbours_A": {"Ni": [2.25, 2.3, 2.3, 2.38, 2.38, 2.42, 2.42]}, "next_atom_beyond_those_A": 2.9, "Voronoi_volume_A3": 12.1}, "nearest_atom_to_that_site_now_A": 2.14, "Sn_to_that_A": 3.28, "over_the_lowest_form_eV": {"r²SCAN": 0.68}}], "main_hops": [{"hop": 1, "between_forms": ["E", "H"], "atoms_that_move_A": [["Si", 3.27], ["Ni", 1.54], ["Sn", 1.11]], "Sn_at_the_top": {"height_A": 0.37, "neighbours_A": {"Ni": [2.41, 2.42, 2.51, 2.52, 2.65, 2.71], "Si": [2.9, 2.9, 3.0, 3.0]}, "next_atom_beyond_those_A": 3.23, "Voronoi_volume_A3": 15.5, "Bader_charge_e": 0.61}, "top_over_its_two_ends_eV": {"r²SCAN": [0.96, 0.52]}, "top_over_the_lowest_form_eV": {"r²SCAN": 1.2}}, {"hop": 2, "between_forms": ["one that isn't listed", "one that isn't listed"], "atoms_that_move_A": [["Si", 2.43]], "Si_at_the_top": {"height_A": 2.58, "neighbours_A": {"Ni": [2.21, 2.23, 2.23, 2.43], "Si": [2.4, 2.59, 2.59]}, "next_atom_beyond_those_A": 2.92, "Voronoi_volume_A3": 13.7, "Bader_charge_e": 0.5}, "top_over_the_lowest_form_eV": {"r²SCAN": 1.26}}, {"hop": 3, "between_forms": ["H", "one that isn't listed"], "atoms_that_move_A": [["Si", 2.88]], "Si_at_the_top": {"height_A": 0.98, "neighbours_A": {"Ni": [2.16, 2.16, 2.36, 2.49, 2.57], "Si": [2.43]}, "next_atom_beyond_those_A": 2.81, "Voronoi_volume_A3": 13.7, "Bader_charge_e": 0.66}, "top_over_the_lowest_form_eV": {"r²SCAN": 1.26}}, {"hop": 4, "between_forms": ["one that isn't listed", "one that isn't listed"], "atoms_that_move_A": [["Si", 3.24]], "Si_at_the_top": {"height_A": 2.49, "neighbours_A": {"Ni": [2.2, 2.26, 2.33, 2.43], "Si": [2.43, 2.49, 2.56]}, "next_atom_beyond_those_A": 2.89, "Voronoi_volume_A3": 13.7, "Bader_charge_e": 0.41}, "top_over_the_lowest_form_eV": {"r²SCAN": 1.28}}, {"hop": 5, "between_forms": ["F", "D"], "atoms_that_move_A": [["Si", 2.96]], "Si_at_the_top": {"height_A": 1.41, "neighbours_A": {"Ni": [2.15, 2.2, 2.21]}, "next_atom_beyond_those_A": 2.67, "Voronoi_volume_A3": 15.7, "Bader_charge_e": 0.66}, "top_over_its_two_ends_eV": {"r²SCAN": [1.03, 1.12]}, "top_over_the_lowest_form_eV": {"r²SCAN": 1.33}}, {"hop": 6, "between_forms": ["one that isn't listed", "one that isn't listed"], "atoms_that_move_A": [["Si", 2.53]], "Si_at_the_top": {"height_A": 3.26, "neighbours_A": {"Ni": [2.14, 2.15]}, "next_atom_beyond_those_A": 2.46, "Voronoi_volume_A3": 14.2, "Bader_charge_e": 0.63}, "top_over_the_lowest_form_eV": {"r²SCAN": 1.33}}, {"hop": 7, "between_forms": ["one that isn't listed", "one that isn't listed"], "atoms_that_move_A": [["Si", 2.53]], "Si_at_the_top": {"height_A": 3.26, "neighbours_A": {"Ni": [2.14, 2.15]}, "next_atom_beyond_those_A": 2.47, "Voronoi_volume_A3": 14.2, "Bader_charge_e": 0.63}, "top_over_the_lowest_form_eV": {"r²SCAN": 1.34}}, {"hop": 8, "between_forms": ["one that isn't listed", "one that isn't listed"], "atoms_that_move_A": [["Si", 0.98], ["Si", 0.98], ["Ni", 0.91], ["Si", 0.9], ["Si", 0.9]], "Si_at_the_top": {"height_A": 0.24, "neighbours_A": {"Ni": [2.2, 2.23, 2.25, 2.34, 2.41, 2.55, 2.64]}, "next_atom_beyond_those_A": 2.84, "Voronoi_volume_A3": 12.4, "Bader_charge_e": 0.58}, "top_over_the_lowest_form_eV": {"r²SCAN": 1.36}}, {"hop": 9, "between_forms": ["B", "G"], "atoms_that_move_A": [["Si", 2.99]], "Si_at_the_top": {"height_A": 1.29, "neighbours_A": {"Ni": [2.18, 2.19, 2.24]}, "next_atom_beyond_those_A": 2.51, "Voronoi_volume_A3": 15.6, "Bader_charge_e": 0.57}, "top_over_its_two_ends_eV": {"r²SCAN": [1.38, 0.7]}, "top_over_the_lowest_form_eV": {"r²SCAN": 1.39}}], "lowest_route_along_[010]": {"hops_in_a_repeat": 31, "repeat_A": {"[010]": 6.69, "[-101]": 0.0}, "highest_hop": 9, "migration_barrier_eV": {"r²SCAN": 1.39, "PBEsol": 1.4, "RPBE": 1.24}}, "lowest_route_along_[-101]": {"hops_in_a_repeat": 26, "repeat_A": {"[010]": 0.0, "[-101]": 7.56}, "highest_hop": 5, "migration_barrier_eV": {"r²SCAN": 1.33, "PBEsol": 1.43, "RPBE": 1.21}}}], "result": {"in the perfect crystal": {"migration_barrier_eV": {"r²SCAN": 1.47, "PBEsol": 1.53, "RPBE": 1.35}}, "along [010]": {"migration_barrier_eV": {"r²SCAN": 1.39, "PBEsol": 1.4, "RPBE": 1.24}}, "along [-101]": {"migration_barrier_eV": {"r²SCAN": 1.33, "PBEsol": 1.43, "RPBE": 1.21}}, "segregation_energy_eV_negative_if_bound": {"r²SCAN": -0.22, "PBEsol": -0.18, "RPBE": -0.22}, "easiest_top_over_the_lowest_state_in_the_perfect_crystal_eV": {"r²SCAN": 1.11, "PBEsol": 1.22, "RPBE": 0.99}, "easiest_direction_less_the_perfect_crystal_eV": {"r²SCAN": -0.14, "PBEsol": -0.13, "RPBE": -0.14}, "agreement": "The methods agree on the sign. In r²SCAN, PBEsol and RPBE the migration barrier is lower along the boundary. They span 0.01 eV, or 7% of the largest.", "with_the_segregation_energy_counted": {"about": "That difference plus the segregation energy is the change in the activation energy of the flux that this defect carries, while it's dilute and in equilibrium with the perfect crystal. A strongly bound one soon fills its sites, and then gains less. Another defect may carry more.", "easiest_direction_less_the_perfect_crystal_eV": {"r²SCAN": -0.36, "PBEsol": -0.31, "RPBE": -0.36}, "agreement": "The methods agree on the sign. In r²SCAN, PBEsol and RPBE that flux has a lower activation energy along the boundary. They span 0.05 eV, or 14% of the largest."}, "log10_rates": {"about": "The common logarithm of (kT/h) exp(−E/kT), per second, with that migration barrier as E. The prefactor is assumed, and entropies and correlation are left out, so it may be off by a few powers of ten. It's for a defect that is already there.", "at_100_C": {"easiest direction": {"r²SCAN": -5.1, "PBEsol": -6.0, "RPBE": -3.5, "spread": 2.5}, "perfect crystal": {"r²SCAN": -7.0, "PBEsol": -7.8, "RPBE": -5.3, "spread": 2.5}}, "at_400_C": {"easiest direction": {"r²SCAN": 3.2, "PBEsol": 2.7, "RPBE": 4.1, "spread": 1.4}, "perfect crystal": {"r²SCAN": 2.1, "PBEsol": 1.7, "RPBE": 3.0, "spread": 1.3}}}}, "structures": {"of": "Sn in place of Si, with one Si vacancy, at the boundary, relaxed in r²SCAN", "cell_A": [[6.6893, 7.5588, 0.0], [-6.6893, 7.5588, 0.0], [0.0, 0.0, 26.6576]], "boundary_at_z_A": 13.33, "symbols": "Ni Ni Ni Ni Ni Ni Ni Ni Ni Ni Ni Ni Ni Ni Ni Ni Ni Ni Ni Ni Ni Ni Ni Ni Si Si Si Si Si Si Si Si Si Si Si Si Si Si Si Si Ni Ni Ni Ni Ni Ni Ni Ni Ni Ni Ni Ni Ni Ni Ni Ni Ni Ni Ni Ni Ni Ni Ni Ni Ni Ni Ni Ni Ni Ni Ni Ni Ni Ni Ni Ni Ni Ni Ni Ni Ni Ni Ni Ni Ni Ni Ni Ni Ni Ni Ni Ni Ni Ni Ni Ni Ni Ni Ni Ni Ni Ni Ni Ni Ni Ni Ni Ni Ni Ni Ni Ni Ni Ni Ni Ni Ni Ni Ni Ni Ni Ni Ni Ni Ni Ni Ni Ni Si Si Si Si Si Si Si Si Si Si Si Si Si Si Si Si Si Si Si Si Si Si Si Si Si Si Si Si Si Si Si Si Si Si Si Si Si Si Si Si Si Si Si Si Si Si Si Si Si Si Si Si Si Si Si Si Si Si Si Si Si Si Si Si Si Si Si Si Si Si Si Si Si Si Si Si Si Si Si Si Si Si Si Si Si Si Si Si Si Si Si Si Si Si Sn", "lowest_form_A": [[0.57, 6.38, 0.34], [4.44, 6.38, 0.34], [0.96, 4.14, 1.7], [4.05, 4.14, 1.7], [2.51, 0.21, 1.78], [5.85, 0.26, 1.91], [5.85, 4.04, 24.75], [2.51, 3.99, 24.88], [0.96, 0.36, 24.96], [4.05, 0.36, 24.96], [4.44, 2.61, 26.31], [0.57, 2.6, 26.31], [0.57, 13.94, 0.34], [4.44, 13.94, 0.34], [0.96, 11.7, 1.7], [4.05, 11.7, 1.7], [2.51, 7.77, 1.78], [5.85, 7.82, 1.91], [5.85, 11.6, 24.75], [2.51, 11.55, 24.88], [0.96, 7.92, 24.96], [4.05, 7.92, 24.96], [4.44, 10.16, 26.31], [0.57, 10.16, 26.31], [2.51, 5.13, 0.21], [5.85, 4.46, 0.3], [0.84, 1.82, 1.82], [4.18, 1.82, 1.82], [0.84, 5.6, 24.84], [4.18, 5.6, 24.84], [5.85, 0.68, 26.36], [2.51, 1.35, 26.45], [2.51, 12.69, 0.21], [5.85, 12.02, 0.3], [0.84, 9.38, 1.82], [4.18, 9.38, 1.82], [0.84, 13.16, 24.84], [4.18, 13.16, 24.84], [5.85, 8.24, 26.36], [2.51, 8.91, 26.45], [0.83, 2.87, 4.02], [4.18, 2.87, 4.02], [2.51, 6.61, 4.13], [5.85, 6.58, 4.14], [4.18, 0.66, 5.45], [0.85, 0.66, 5.46], [5.86, 4.38, 5.5], [2.51, 4.38, 5.54], [4.18, 6.99, 7.8], [0.81, 6.99, 7.8], [5.85, 3.15, 7.86], [2.52, 3.16, 7.87], [0.82, 4.78, 9.17], [4.18, 4.78, 9.22], [5.84, 0.96, 9.28], [2.54, 0.95, 9.28], [0.81, 3.53, 11.41], [4.18, 3.61, 11.55], [5.91, 7.26, 11.53], [2.44, 7.26, 11.54], [2.08, 4.96, 13.0], [6.27, 4.98, 13.0], [6.11, 1.22, 13.7], [2.25, 1.2, 13.68], [5.64, 3.46, 14.93], [2.62, 3.43, 15.05], [4.12, 7.38, 15.28], [0.82, 7.34, 15.28], [5.82, 4.69, 17.38], [2.49, 4.68, 17.38], [4.2, 0.97, 17.47], [0.84, 0.97, 17.48], [2.53, 6.89, 18.82], [5.86, 6.91, 18.82], [0.83, 3.19, 18.84], [4.19, 3.2, 18.88], [2.51, 0.59, 21.12], [5.85, 0.58, 21.16], [0.84, 4.43, 21.2], [4.19, 4.42, 21.21], [5.86, 2.79, 22.52], [2.51, 2.83, 22.52], [0.83, 6.64, 22.63], [4.19, 6.64, 22.64], [0.83, 10.43, 4.02], [4.18, 10.42, 4.02], [2.51, 14.17, 4.13], [5.85, 14.14, 4.13], [4.18, 8.21, 5.45], [0.84, 8.22, 5.45], [5.85, 11.92, 5.49], [2.51, 11.92, 5.53], [4.18, 14.55, 7.76], [0.86, 14.55, 7.8], [5.84, 10.69, 7.86], [2.52, 10.7, 7.86], [0.86, 12.34, 9.17], [4.19, 12.3, 9.18], [5.87, 8.49, 9.28], [2.49, 8.49, 9.28], [0.86, 11.1, 11.43], [4.18, 11.12, 11.52], [5.69, 14.8, 11.64], [2.68, 14.8, 11.62], [2.28, 12.55, 12.98], [6.09, 12.52, 12.99], [6.13, 8.73, 13.67], [2.24, 8.76, 13.69], [5.7, 10.98, 15.04], [2.76, 11.0, 14.92], [4.22, 14.95, 15.15], [0.86, 14.86, 15.26], [5.84, 12.25, 17.37], [2.57, 12.27, 17.35], [4.17, 8.52, 17.5], [0.83, 8.49, 17.53], [2.51, 14.48, 18.81], [5.82, 14.46, 18.82], [0.84, 10.74, 18.88], [4.17, 10.75, 18.88], [2.5, 8.14, 21.12], [5.86, 8.15, 21.17], [0.85, 12.0, 21.22], [4.16, 11.98, 21.21], [5.85, 10.35, 22.52], [2.5, 10.38, 22.53], [0.83, 14.21, 22.64], [4.18, 14.2, 22.64], [0.83, 6.3, 2.58], [4.18, 6.3, 2.58], [5.85, 4.37, 3.19], [2.51, 4.4, 3.32], [2.51, 1.31, 3.82], [5.85, 1.31, 3.88], [4.18, 5.96, 5.69], [0.83, 5.96, 5.68], [4.18, 2.87, 6.29], [0.83, 2.87, 6.29], [5.85, 0.95, 7.02], [2.51, 0.96, 7.02], [5.86, 5.41, 7.64], [2.5, 5.42, 7.66], [0.84, 2.5, 9.43], [4.19, 2.54, 9.5], [4.18, 6.99, 10.06], [0.75, 6.99, 10.08], [5.9, 5.06, 10.75], [2.46, 5.07, 10.76], [5.85, 2.0, 11.52], [2.51, 2.0, 11.51], [0.77, 6.91, 13.08], [4.16, 2.46, 13.52], [0.81, 3.1, 13.64], [2.46, 5.74, 15.23], [5.88, 5.72, 15.25], [2.51, 1.27, 15.94], [5.95, 1.42, 15.97], [0.82, 3.18, 16.53], [4.22, 3.18, 16.63], [4.18, 6.25, 17.23], [0.82, 6.25, 17.25], [2.51, 1.62, 19.01], [5.87, 1.62, 19.0], [2.51, 4.7, 19.65], [5.88, 4.7, 19.63], [0.82, 6.64, 20.36], [4.2, 6.62, 20.37], [0.83, 2.17, 20.97], [4.19, 2.16, 20.97], [5.86, 5.08, 22.78], [2.51, 5.08, 22.82], [2.51, 0.63, 23.35], [5.85, 0.59, 23.46], [0.83, 2.52, 24.07], [4.18, 2.52, 24.07], [0.83, 13.86, 2.58], [4.18, 13.86, 2.58], [5.85, 11.93, 3.19], [2.51, 11.96, 3.31], [2.51, 8.86, 3.83], [5.85, 8.86, 3.88], [4.18, 13.51, 5.67], [0.84, 13.52, 5.68], [4.18, 10.41, 6.28], [0.83, 10.43, 6.29], [5.86, 8.48, 7.02], [2.51, 8.49, 7.02], [5.84, 12.95, 7.61], [2.52, 12.96, 7.63], [0.83, 10.06, 9.44], [4.18, 10.04, 9.48], [4.19, 14.51, 9.99], [0.92, 14.55, 10.08], [5.84, 12.61, 10.75], [2.52, 12.61, 10.74], [5.86, 9.53, 11.49], [2.5, 9.54, 11.5], [0.9, 14.46, 13.05], [4.19, 13.83, 13.17], [4.21, 10.0, 13.5], [0.86, 10.7, 13.69], [2.53, 13.29, 15.19], [5.85, 13.3, 15.16], [2.41, 8.96, 15.97], [5.85, 8.81, 15.93], [4.14, 10.71, 16.64], [4.19, 13.84, 17.17], [0.85, 13.74, 17.23], [2.48, 9.17, 18.99], [5.85, 9.17, 19.03], [2.49, 12.26, 19.61], [5.84, 12.26, 19.64], [0.84, 14.19, 20.38], [4.16, 14.18, 20.38], [0.84, 9.73, 20.96], [4.17, 9.72, 20.98], [5.85, 12.64, 22.77], [2.51, 12.64, 22.83], [2.51, 8.18, 23.34], [5.85, 8.15, 23.47], [0.83, 10.08, 24.07], [4.18, 10.08, 24.07], [4.18, 6.34, 13.07]], "top_of_the_easiest_route_A": [[0.57, 6.38, 0.34], [4.44, 6.38, 0.34], [0.96, 4.14, 1.7], [4.05, 4.14, 1.7], [2.51, 0.21, 1.78], [5.85, 0.26, 1.91], [5.85, 4.04, 24.75], [2.51, 3.99, 24.88], [0.96, 0.36, 24.96], [4.05, 0.36, 24.96], [4.44, 2.61, 26.31], [0.57, 2.6, 26.31], [0.57, 13.94, 0.34], [4.44, 13.94, 0.34], [0.96, 11.7, 1.7], [4.05, 11.7, 1.7], [2.51, 7.77, 1.78], [5.85, 7.82, 1.91], [5.85, 11.6, 24.75], [2.51, 11.55, 24.88], [0.96, 7.92, 24.96], [4.05, 7.92, 24.96], [4.44, 10.16, 26.31], [0.57, 10.16, 26.31], [2.51, 5.13, 0.21], [5.85, 4.46, 0.3], [0.84, 1.82, 1.82], [4.18, 1.82, 1.82], [0.84, 5.6, 24.84], [4.18, 5.6, 24.84], [5.85, 0.68, 26.36], [2.51, 1.35, 26.45], [2.51, 12.69, 0.21], [5.85, 12.02, 0.3], [0.84, 9.38, 1.82], [4.18, 9.38, 1.82], [0.84, 13.16, 24.84], [4.18, 13.16, 24.84], [5.85, 8.24, 26.36], [2.51, 8.91, 26.45], [0.83, 2.87, 4.02], [4.19, 2.87, 4.01], [2.51, 6.61, 4.13], [5.85, 6.57, 4.14], [4.18, 0.66, 5.43], [0.84, 0.66, 5.44], [5.86, 4.38, 5.5], [2.51, 4.38, 5.54], [4.18, 7.0, 7.79], [0.82, 6.99, 7.79], [5.86, 3.16, 7.84], [2.51, 3.16, 7.84], [0.84, 4.76, 9.19], [4.18, 4.81, 9.18], [5.84, 0.94, 9.26], [2.56, 0.94, 9.24], [0.89, 3.48, 11.49], [4.21, 3.63, 11.48], [5.92, 7.26, 11.54], [2.44, 7.28, 11.53], [2.03, 5.08, 13.03], [6.29, 4.97, 13.01], [6.03, 1.18, 13.68], [1.65, 1.43, 13.21], [5.79, 3.5, 15.07], [2.56, 3.56, 15.05], [4.2, 7.39, 15.29], [0.75, 7.33, 15.27], [5.89, 4.75, 17.37], [2.48, 4.71, 17.4], [4.17, 0.98, 17.48], [0.84, 1.04, 17.52], [2.5, 6.92, 18.83], [5.83, 6.91, 18.83], [0.84, 3.2, 18.87], [4.18, 3.21, 18.85], [2.51, 0.59, 21.12], [5.85, 0.59, 21.16], [0.84, 4.43, 21.22], [4.18, 4.43, 21.22], [5.85, 2.79, 22.52], [2.51, 2.83, 22.53], [0.82, 6.65, 22.65], [4.18, 6.65, 22.65], [0.84, 10.43, 4.02], [4.19, 10.42, 4.02], [2.51, 14.17, 4.12], [5.86, 14.13, 4.13], [4.18, 8.21, 5.45], [0.85, 8.22, 5.45], [5.86, 11.92, 5.49], [2.52, 11.92, 5.53], [4.19, 14.54, 7.74], [0.86, 14.55, 7.78], [5.87, 10.69, 7.86], [2.52, 10.69, 7.86], [0.85, 12.33, 9.15], [4.2, 12.29, 9.17], [5.88, 8.49, 9.28], [2.49, 8.49, 9.28], [0.83, 11.11, 11.4], [4.18, 11.13, 11.49], [5.64, 14.8, 11.61], [2.68, 14.78, 11.58], [2.31, 12.52, 12.98], [6.04, 12.56, 12.98], [5.92, 8.74, 13.7], [2.23, 8.76, 13.68], [5.6, 10.99, 15.07], [2.6, 11.01, 15.05], [4.34, 14.83, 15.25], [0.9, 14.98, 15.21], [5.88, 12.21, 17.41], [2.46, 12.28, 17.38], [4.17, 8.54, 17.52], [0.81, 8.57, 17.5], [2.51, 14.49, 18.8], [5.85, 14.46, 18.84], [0.81, 10.76, 18.86], [4.17, 10.76, 18.91], [2.49, 8.15, 21.13], [5.86, 8.15, 21.17], [0.83, 12.0, 21.21], [4.16, 11.99, 21.22], [5.86, 10.35, 22.52], [2.5, 10.39, 22.53], [0.83, 14.21, 22.64], [4.18, 14.2, 22.64], [0.84, 6.3, 2.58], [4.18, 6.3, 2.58], [5.85, 4.37, 3.19], [2.51, 4.4, 3.31], [2.51, 1.31, 3.82], [5.86, 1.31, 3.88], [4.19, 5.96, 5.68], [0.84, 5.96, 5.68], [4.18, 2.87, 6.28], [0.84, 2.86, 6.28], [5.86, 0.95, 7.0], [2.52, 0.95, 6.99], [5.86, 5.42, 7.63], [2.5, 5.42, 7.65], [0.86, 2.48, 9.46], [4.22, 2.56, 9.45], [4.18, 7.0, 10.06], [0.75, 6.98, 10.08], [5.9, 5.09, 10.74], [2.48, 5.07, 10.78], [5.78, 1.99, 11.55], [2.7, 1.96, 11.37], [0.72, 6.98, 13.02], [0.7, 3.34, 13.79], [2.47, 5.82, 15.26], [5.92, 5.81, 15.22], [3.24, 1.48, 14.74], [5.82, 1.36, 15.92], [0.85, 3.15, 16.52], [4.14, 3.18, 16.59], [4.17, 6.26, 17.24], [0.82, 6.27, 17.26], [2.52, 1.63, 18.99], [5.82, 1.61, 19.01], [2.51, 4.71, 19.66], [5.85, 4.71, 19.64], [0.83, 6.63, 20.39], [4.17, 6.64, 20.39], [0.84, 2.17, 20.97], [4.18, 2.18, 20.97], [5.85, 5.09, 22.78], [2.51, 5.08, 22.83], [2.51, 0.62, 23.34], [5.85, 0.59, 23.47], [0.84, 2.52, 24.08], [4.18, 2.52, 24.08], [0.83, 13.86, 2.58], [4.19, 13.86, 2.58], [5.86, 11.93, 3.18], [2.51, 11.96, 3.31], [2.51, 8.86, 3.82], [5.85, 8.86, 3.88], [4.19, 13.5, 5.66], [0.85, 13.51, 5.67], [4.19, 10.42, 6.29], [0.84, 10.42, 6.28], [5.86, 8.49, 7.02], [2.51, 8.5, 7.02], [5.86, 12.94, 7.62], [2.52, 12.95, 7.62], [0.82, 10.05, 9.44], [4.19, 10.03, 9.47], [4.18, 14.49, 9.96], [0.92, 14.54, 10.05], [5.87, 12.58, 10.75], [2.52, 12.6, 10.72], [5.88, 9.54, 11.51], [2.48, 9.56, 11.49], [0.92, 14.4, 13.06], [4.18, 13.91, 13.18], [4.11, 10.12, 13.5], [0.79, 10.61, 13.6], [2.55, 13.36, 15.16], [5.88, 13.22, 15.23], [2.47, 8.82, 15.93], [5.89, 8.84, 15.96], [0.83, 10.77, 16.55], [4.12, 10.73, 16.7], [4.19, 13.81, 17.25], [0.86, 13.92, 17.2], [2.48, 9.18, 19.03], [5.86, 9.17, 19.03], [2.49, 12.28, 19.64], [5.86, 12.26, 19.66], [0.83, 14.2, 20.37], [4.18, 14.19, 20.38], [0.82, 9.74, 20.97], [4.17, 9.72, 21.0], [5.85, 12.64, 22.78], [2.5, 12.64, 22.84], [2.5, 8.19, 23.35], [5.85, 8.15, 23.47], [0.83, 10.08, 24.08], [4.18, 10.09, 24.07], [4.18, 6.33, 13.07]]}, "run_times": ["search for forms and paths on the learned potential PET-MAD, 2 runs (223 atoms): 109 to 18,353 s each on 16 vCPUs (AMD EPYC 9755).", "r²SCAN relaxations of forms, paths and saddles in the DFT code, 37 runs (223 atoms): 11 to 152 s each on one H100.", "force constants on the learned potential PET-MAD, from which DFT's optimiser starts, 32 runs (223 atoms): 83 to 752 s each on 8 vCPUs (AMD EPYC 9755).", "search for forms and paths on the learned potential PET-MAD, 24 runs (95 to 223 atoms): 3 to 694 s each on 8 vCPUs (AMD EPYC, AMD EPYC 9755, Intel Xeon).", "r²SCAN single point, with a search for lower electronic states, in the DFT code, 17 runs (223 atoms): 54 to 66 s each on one H100.", "PBEsol stresses of the perfect crystal, for its lattice, in the DFT code (8 atoms): 54 s on 16 vCPUs (AMD EPYC).", "PBEsol single point, with a search for lower electronic states, in the DFT code, 6 runs (223 atoms): 28 to 30 s each on one H100.", "RPBE stresses of the perfect crystal, for its lattice, in the DFT code (8 atoms): 49 s on 16 vCPUs (AMD EPYC).", "RPBE single point, with a search for lower electronic states, in the DFT code, 6 runs (223 atoms): 29 to 34 s each on one H100.", "r²SCAN single point, with a search for lower electronic states, in the DFT code (224 atoms): 55 s on one H200.", "PBEsol single point, with a search for lower electronic states, in the DFT code (224 atoms): 27 s on one H200.", "RPBE single point, with a search for lower electronic states, in the DFT code (224 atoms): 39 s on one H200.", "r²SCAN relaxations of forms, paths and saddles in the DFT code, 10 runs (95 atoms): 70 to 795 s each on 8 vCPUs (AMD EPYC 9755).", "r²SCAN single point, with a search for lower electronic states, in the DFT code, 5 runs (95 to 96 atoms): 413 to 698 s each on 8 vCPUs (AMD EPYC, AMD EPYC 9755).", "PBEsol single point, with a search for lower electronic states, in the DFT code, 3 runs (95 to 96 atoms): 172 to 346 s each on 8 vCPUs (AMD EPYC, AMD EPYC 9755).", "RPBE single point, with a search for lower electronic states, in the DFT code, 3 runs (95 to 96 atoms): 156 to 373 s each on 8 vCPUs (AMD EPYC, AMD EPYC 9755)."]}